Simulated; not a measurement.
{"formula": "Cs4MnS4", "space_group": "P4_2/nmc", "property": "band gap", "method": {"name": "HSE06, without phonons or spin–orbit coupling", "program": "dft", "known_error": "In our tests on 44 magnetic insulators of 3d metals, HSE06 missed the measured gap, mostly an edge of absorption, by 0.7 eV on average, and was usually too wide."}, "notes": ["HSE06 can hold up moments and open a false gap in a compound that is really a metal, as many with one d electron or a mixed valence are.", "The remaining notes are on the crystal's structure and ground state.", "r²SCAN+rVV10 can choose the wrong magnetic order, or give one to a crystal that really has none."], "caution": "The crystal's structure or ground state is in some doubt; see the notes after the results.", "values": {"band_gap_eV": 0.95, "gap_type": "direct", "valence_top_at": "M", "conduction_bottom_at": "M", "least_direct_gap_eV": 0.95}, "structure": {"origin_choice": 2, "cell": {"a": 9.512, "c": 7.028}, "sites": [["Cs", "8g", 0.25, 0.0311, 0.6026], ["Mn", "2a", 0.75, 0.25, 0.75], ["S", "8g", 0.25, 0.5525, 0.0877]], "relaxed_in": "r²SCAN+rVV10", "starting_structure": "a calculated one from the Alexandria database"}, "ground_state": {"method": "r²SCAN+rVV10", "program": "dft", "energy_above_hull_meV_per_atom": 56, "band_gap_eV": 0.2, "magnetic_order": "ferromagnetic", "kind_of_order_is_decided_in_this_method": false}, "notes_on_the_results": {"notes": ["Both edges belong to the majority spin.", "The remaining notes are on the crystal's structure and ground state.", "The magnetic order is undecided, since the lowest states are too close to rank with confidence.", "The gap depends on the order: in r²SCAN+rVV10 and on the same k-points, another state, with opposed spins and no net moment, has a gap that is 0.10 eV wider.", "A distortion to a lower symmetry strains the crystal by up to 1.1% and shifts atoms by up to 0.09 Å, which is averaged out in the structure that is given.", "Calculated moments can open a gap as narrow as this crystal's in one that is really a metal, as r²SCAN's do in TaSe₂, though a real gap may also be wider."]}, "run_times": {"this_property": ["HSE06 single point with band energies, 3 runs (18 atoms, 3×3×3 k-mesh, bands at 5 k-points, spin-polarised): 37 to 53 s each on 32 vCPUs, summing to 2.3 min.", "PBEsol+U single point, 4 runs (18 atoms, 4 k-points, spin-polarised): 7 to 17 s each on 4 vCPUs, summing to 51 s.", "PBEsol+U search for the lowest filling of the orbitals (18 atoms, 4 k-points, spin-polarised, light settings): 18 s on 4 vCPUs (Intel Xeon).", "Together these used 79 vCPU-minutes."]}}